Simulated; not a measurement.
{"film": "amorphous In–Ga–Zn oxide (In:Ga:Zn = 1:1:2)", "defect": "one added H", "method": "Plane-wave PAW DFT in VASP 6.6.1, with the potentials In_d, Ga_d_GW, Zn, O and H, at 450 eV, in a periodic amorphous cell of about 72 metal atoms, made self-consistent at the one k-point (¼, ¼, ¼). Each run begins with a rough one in PBEsol, which in a charged cell gives a BRMIX warning, as it starts from neutral atoms. Every run is a single point at a structure that r²SCAN relaxed in our DFT code, in a cell that a learned potential had quenched. A defect's structure is a minimum from a search about one site. It needn't be the lowest there, nor its charge the stable one. The cell has one defect for about 100 O, and a uniform background cancels any charge. Its O are matched to the perfect film's by the least movement, which also names any vacant site, and a distance from the defect is from the nearest of that site and its H. r²SCAN and LAK are meta-GGAs, and HSE06 is a screened hybrid. A quadrupole coupling, as NMR sees it, is C_Q = eQV_zz/h, where V_zz is the largest principal value in size of the electric field gradient at the nucleus, with the atoms at rest and no spin. η is that tensor's asymmetry, from 0 to 1, and near 1 the sign of C_Q means little. Q is 2.85783 for ²H, −25.58 for ¹⁷O, 772 for ¹¹⁵In, 107 for ⁷¹Ga and 122 for ⁶⁷Zn, in mb (Pyykkö, Mol. Phys. 116, 1328, 2018), the last good to 8%. The cores are frozen, so their polarisation is left out. The atoms described are any H, any hydroxyl's O, the nearest metal to any H on metal and, where electrons are trapped, the nearby metal or pair of metals whose spheres gain most s electrons in r²SCAN. Beside an H, those must also match the metals that hold the electrons in our DFT code. If that leaves no O or no metal, the most changed one is added, which is that within 4 Å whose 1s level the defect moves most, up or down. In, Ga and Zn count as bonded to O within 2.65, 2.35 and 2.5 Å, and to H within 2.45, 2.2 and 2.25, and H to O within 1.3.", "film's_making": "The film is modelled by 8 cubic, periodic and stoichiometric cells of 162 atoms, with no surface and no hydrogen of their own. A learned potential cooled each from a melt, at 30 K/ps from 1,900 to 700 K, at no pressure. Most compositions were cooled more slowly, but those like this one then tend to crystallise. r²SCAN relaxed the cells to zero pressure, though a cube keeps a shear stress of about 1 GPa, and aged them: it put a vacancy (neutral, and +2) or a proton at each O, or a hydride beside each metal atom, relaxed, undid that and relaxed again, and kept any form that was over 0.04 eV lower with no O–O or metal–metal bond. A wider search can still find lower ones. A sputtered or ALD film isn't made so, and its structure may differ.", "known_errors": "Against PySCF's r²SCAN with all electrons in 11 small molecules, the gradients at In, Ga and Zn were on average 10 to 12% too small with the usual potentials, and 2 to 4% with semicore ones, which free the next s and p shells. With either they were about 4% too small at O, and 3% too large at H. In four cells of amorphous InGaZnO₄, semicore potentials raised In's by 10%, Ga's by 9% and Zn's by 4%. No value here is corrected for that. In five defects' cells with the usual potentials, a cutoff of 600 eV or four k-points moved an element's in r²SCAN by under 1% on average. No larger cell was tried, and no second code has repeated a film.", "lab_check": "Against seven measured couplings of Zn, Ga and O in crystalline oxides and hydroxides, r²SCAN's median miss was 20%, which misses our bar of 15%, LAK's 20% and HSE06's 18%. r²SCAN's were 20 to 26% too small at three Ga, 43% at the one Zn, and up to 17% too large at three O. With semicore potentials, which we tried afterwards, its median miss was 18%. We found none at In or H, or in a film.", "series": "Quadrupole couplings: added H atoms in amorphous In–Ga–Zn oxide (In:Ga:Zn = 1:1:2)", "cell": {"name": "cell 1, site 73", "atoms_with_no_defect": "In18 Ga18 Zn36 O90", "side_Å": 12.81, "film's_density_g/cm³": 5.67}, "charge": "−1", "hydrogen_is": "H on metal", "atoms_within_4_Å_of_the_defect_or_described_below,_by_their_numbers_in_this_cell,_xyz_in_Å": "H 162: 0.00 0.00 0.00; Zn 55: -1.47 0.68 -0.45; In 15: 0.86 -0.31 -1.74; Zn 47: 2.27 0.19 0.96; O 151: 1.32 -1.38 1.61; O 131: -0.57 1.18 -2.20; O 83: 1.66 2.05 0.74; O 126: 0.51 -2.40 -1.26; O 157: -2.43 -1.03 -0.96; O 100: 2.72 -0.37 -0.85; O 134: -2.24 1.74 0.93; Ga 24: 1.30 -2.73 0.42; Zn 65: -0.13 -1.17 2.83; O 73: -2.14 -0.91 2.28; Zn 61: -1.42 -2.71 -1.27; Zn 59: 0.78 2.25 2.42; O 160: 0.28 0.66 3.43; In 11: -3.31 -1.70 0.80", "about_this_form": ["This form came from a search for H on metal, which usually isn't the lowest at this charge: in r²SCAN a hydroxyl beside a metal–metal bond is often lower."], "nuclei": [{"nucleus": "²H of atom 162", "is": "an H on metal", "neighbours_(and_how_many_O_each_metal_has)": "Zn at 1.68 Å (3 O), In at 1.97 Å (4 O); nearest O at 2.50 and 2.56 Å", "C_Q_MHz": {"r²SCAN": 0.038, "LAK": 0.039, "HSE06": 0.039}, "η": {"r²SCAN": 0.94, "LAK": 0.94, "HSE06": 0.92}}, {"nucleus": "¹⁷O of atom 131", "is": "the most changed O within 4 Å", "neighbours_(and_how_many_O_each_metal_has)": "Zn at 2.03 Å (3 O), In at 2.11 Å (4 O), In at 2.19 Å (6 O), In at 2.25 Å (6 O)", "from_the_defect_Å": 2.56, "in_the_perfect_film": "Zn at 1.94 Å (4 O), In at 2.05 Å (4 O), In at 2.33 Å (6 O), In at 2.34 Å (6 O)", "moved_from_there_Å": 0.18, "in_the_perfect_film_in_r²SCAN": {"C_Q_MHz": -2.8, "η": 0.2}, "C_Q_MHz": {"r²SCAN": 1.69, "LAK": 1.64, "HSE06": 1.79}, "η": {"r²SCAN": 0.54, "LAK": 0.4, "HSE06": 0.62}}, {"nucleus": "⁶⁷Zn of atom 55", "is": "the nearest metal to an H on metal", "neighbours": "O at 1.90, 2.03 and 2.03 Å; H at 1.68 Å; nearest metal In at 2.84 Å", "from_the_defect_Å": 1.68, "in_the_perfect_film": "O at 1.87, 1.94, 1.99 and 2.17 Å; nearest metal Zn at 3.06 Å", "moved_from_there_Å": 0.51, "in_the_perfect_film_in_r²SCAN": {"C_Q_MHz": 28.7, "η": 0.92}, "C_Q_MHz": {"r²SCAN": -19.7, "LAK": -20.0, "HSE06": -20.6}, "η": {"r²SCAN": 0.27, "LAK": 0.28, "HSE06": 0.26}}], "other_atoms_within_4_Å": {"columns": "the atom (and its neighbours), its distance from the defect in Å, C_Q in MHz in the perfect film in r²SCAN, the same here in r²SCAN, LAK and HSE06, and η here in r²SCAN", "rows": ["In 15 (4 O and 1 H, was 4 O) 1.97 -268 206 204 217 0.95", "Zn 47 (4 O) 2.48 18.0 23.9 24.2 24.2 0.28", "O 151 (GaZn2) 2.50 4.63 5.10 4.74 5.25 0.31", "O 83 (GaZn2) 2.74 4.09 4.57 4.36 4.69 0.91", "O 126 (InGaZn2, was InGaZn) 2.76 -2.54 -2.30 -2.20 -2.41 0.74", "O 157 (In2Zn2) 2.81 -1.23 0.85 0.79 0.92 0.86", "O 100 (InZn2) 2.88 -4.92 4.32 -4.10 -4.45 0.99", "O 134 (InZn3) 2.99 -3.15 -2.36 -2.31 -2.48 0.34", "Ga 24 (4 O) 3.05 19.8 16.1 16.1 16.7 0.91", "Zn 65 (4 O) 3.07 23.5 25.5 26.0 26.1 0.28", "O 73 (In2Zn2) 3.26 -4.02 -3.93 -3.70 -4.15 0.59", "Zn 61 (4 O) 3.32 -15.3 15.3 15.4 15.5 0.92", "Zn 59 (4 O) 3.39 31.8 29.7 30.3 30.3 0.33", "O 160 (InZn2) 3.50 4.36 4.44 4.17 4.64 0.19", "In 11 (5 O) 3.80 -177 183 182 194 0.96"]}, "run_times": ["r²SCAN ground state, with core levels and field gradients, in VASP, 2 runs (162 to 163 atoms): 581 to 607 s each on 16 vCPUs (AMD EPYC).", "LAK ground state, with core levels and field gradients, in VASP (163 atoms): 955 s on 16 vCPUs (AMD EPYC).", "HSE06 ground state, with core levels and field gradients, in VASP (163 atoms): 3,073 s on 16 vCPUs (Intel Xeon)."]}